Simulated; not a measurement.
{"formula": "Pd5Au5Zn2", "space_group": "C2/m", "property": "orbital make-up of the electronic states", "method": {"name": "r²SCAN, with Löwdin's projections of the states", "program": "our DFT code", "known_error": "In our tests on 61 crystals, our DFT code and VASP agreed within 0.05 eV on a centre and 1 point on a share nine times in ten, but another choice of orbitals often changes a share by 10 to 60% of itself, and typically moves a centre by 0.1 eV, or by 0.3 for an early metal's d and 0.7 for a metal's p."}, "notes": ["Our DFT code projects the states on free atoms' orbitals, made orthogonal by Löwdin's method, and our own script averages over energy, so counts and shares are approximate.", "A shell's centre is the mean energy of the middle 80% of its filled states, over all its element's atoms, and its marks are the means around their 10% and 90% points. Its count includes its share of the bonds, so a formally empty shell has one too.", "In our tests against measurement (in arXiv:1505.05245 and arXiv:2007.11150), r²SCAN put the d states of Zn and Cd 1.6 to 3.2 eV too high.", "Energies are from the Fermi level, and states are counted down to −12 eV, or −17 for Zn 3d. A shell may have gaps between its marks, so its centre is a mean and needn't be a level. Weight in a distant band can pull a mark far out, and the centre too.", "Densities of states are of both spins, and are converged to about 5%, except beside narrow peaks and in dips. Those at the Fermi level are averaged over about 0.1 eV, so beside a steep edge they take in its tail.", "These states are calculated without spin–orbit coupling, which would split Au 5d."], "caution": "Some of these results are doubtful; see the notes after them.", "values": {"filled_shells": {"Pd 4d": {"electrons_per_atom": 9.5, "centre_eV": -2.37, "lower_mark_eV": -5.0, "upper_mark_eV": -0.9}, "Au 5d": {"electrons_per_atom": 9.7, "centre_eV": -4.32, "lower_mark_eV": -6.0, "upper_mark_eV": -1.8}, "Zn 3d": {"electrons_per_atom": 10.0, "centre_eV": -7.37, "lower_mark_eV": -7.6, "upper_mark_eV": -6.4}}, "states_at_the_fermi_level_per_eV_per_atom": 0.3, "mean_states_per_eV_per_atom_in_ranges_from_the_fermi_level": {"−1.5 to 0 eV": 1.04, "−0.3 to 0 eV": 0.33, "0 to 0.3 eV": 0.27, "0 to 1.5 eV": 0.27}, "shares_at_the_fermi_level_percent": {"Pd 4d": 38, "Au 5d": 15, "the rest": 47}, "states_at_the_fermi_level_per_eV_per_atom_of_its_element": {"Pd 4d": 0.27, "Au 5d": 0.11, "Zn 3d": 0.005}}, "structure": {"cell": {"a": 12.237, "b": 4.043, "c": 8.638, "beta": 118.09}, "sites": [["Pd", "2a", 0, 0, 0], ["Pd", "4i", 0.082, 0, 0.7436], ["Pd", "4i", 0.2513, 0, 0.2705], ["Au", "2d", 0, 0.5, 0.5], ["Au", "4i", 0.3331, 0, 0.0006], ["Au", "4i", 0.4088, 0, 0.7381], ["Zn", "4i", 0.1601, 0, 0.5022]], "relaxed_in": "r²SCAN", "starting_structure": "a calculated one from the Alexandria database"}, "ground_state": {"method": "r²SCAN", "program": "our DFT code", "energy_above_hull_meV_per_atom": 38, "magnetic_order": "none"}, "notes_on_the_results": {"notes": ["Within 1.5 eV of the Fermi level the density of states, per eV and atom and averaged over about 0.1 eV, is highest (1.68) at −1.15 eV. Within 1.5 eV of the Fermi level it is lowest (0.25) at +0.95 eV.", "The rest of the states lies in shells that aren't named, such as most elements' outer s, or in no orbital, as between the atoms. At the Fermi level it is so large that the named shells are a poor description. Most metals' empty p shells aren't projected on, so their neighbours' counts and shares take in part of that weight."]}, "run_times": {"this_property": ["Our DFT code, r²SCAN single point with density of states (12 atoms, 10×10×10 k-mesh, 18×18×18 k-mesh for the density of states): 1.9 min on 16 vCPUs (AMD EPYC)."]}}